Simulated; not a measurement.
{"formula": "ZrW2Mn9", "space_group": "R-3m", "property": "plasma frequency and Fermi velocity", "method": {"name": "r²SCAN", "program": "The DFT code and BoltzTraP2 26.3.1", "known_error": "In our tests on 28 metals, its plasma frequencies missed the measured ones by 13% in the median and were mostly too high, most of all in the magnets Fe and FeSn, at 1.7 and 2.6 times the measured."}, "notes": ["BoltzTraP2 interpolated the bands from 3958 irreducible k-points. The sums over the Fermi surface are at 300 K, without spin–orbit coupling, averaged over magnetic domains. The plasma frequency is Drude's, unscreened. All electrons are taken to have one mean free path λ, which isn't calculated. Correlations that make electrons heavier are left out.", "These are the figures of the magnetic order that is given, and can change much with that order.", "The remaining notes are on the crystal's structure and ground state.", "r²SCAN can give a metal moments that are too large, or that the real one lacks, and can choose the wrong order.", "r²SCAN's large moments on Mn made several metals' volumes over 5% too large in our tests."], "caution": "The crystal's structure or ground state is in some doubt; see the notes after the results.", "structure": {"cell": {"a": 4.918, "c": 23.913}, "sites": [["Zr", "3a", 0, 0, 0], ["W", "6c", 0, 0, 0.1438], ["Mn", "3b", 0, 0, 0.5], ["Mn", "6c", 0, 0, 0.3374], ["Mn", "18h", 0.1614, 0.8386, 0.246]], "relaxed_in": "r²SCAN", "starting_structure": "a calculated one from the Alexandria database"}, "values": {"plasma_frequency_eV": 1.49, "rms_fermi_velocity_1e5_m_per_s": 1.1, "resistivity_times_mean_free_path_1e-16_ohm_m2": 26.9, "lowest_plasma_frequency_eV": 0.96, "highest_plasma_frequency_eV": 1.69, "resistivity_times_mean_free_path_along_best_axis_1e-16_ohm_m2": 21.4, "resistivity_times_mean_free_path_along_worst_axis_1e-16_ohm_m2": 55.2}, "ground_state": {"method": "r²SCAN", "program": "dft", "energy_above_hull_meV_per_atom": 158, "magnetic_order": "antiferromagnetic"}, "notes_on_the_results": {"notes": ["The plasma frequency is 1.69 eV in the ab plane and 0.96 along c, with a root mean square of 1.49. On their own k-mesh, these sums have 0.97 states per eV and atom at the Fermi level.", "The resistivity times λ is 21.4 × 10⁻¹⁶ Ω m² in the ab plane and 55.2 along c, with a harmonic mean of 26.9.", "The remaining notes are on the crystal's structure and ground state.", "In its magnetic order, a distortion strains the crystal by up to 0.9% and shifts atoms by up to 0.07 Å, which is averaged out in the structure that is given."]}, "run_times": {"this_property": ["r²SCAN single point with band energies, 31 runs (24 atoms, 270 k-points, spin-polarised): from 81 s (bands at 258 k-points) to 6.7 min (bands at 267 k-points) on 16 vCPUs, summing to 2.0 h.", "BoltzTraP2, band interpolation and Boltzmann transport, 4 runs (24 atoms, 26 bands): from 5 s (69 irreducible k-points) to 13 s (1,334 irreducible k-points) on 4 vCPUs (AMD EPYC), summing to 28 s.", "BoltzTraP2, band interpolation and Boltzmann transport (24 atoms, 26 bands, 3,958 irreducible k-points): 43 s on 32 vCPUs (AMD EPYC).", "Together these used 33 vCPU-hours."]}}